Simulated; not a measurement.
{"formula": "AcBS3", "space_group": "Pna2_1", "property": "spin–orbit splittings at the band edges", "method": {"name": "r²SCAN with spin–orbit coupling", "program": "dft", "known_error": "In our tests on 11 semiconductors with no atom heavier than tellurium, r²SCAN's split-off energies were typically 5% under the measured ones (in Carrier and Wei, arXiv:cond-mat/0403409), while its gaps are usually too narrow, and its spin splittings have had only one test against measurement (Sakano et al., arXiv:1205.3005)."}, "notes": ["The bands, and so the gap, were made self-consistent with spin–orbit coupling, with no atom moved.", "Coordinates of k are in the reciprocal axes of the conventional cell.", "The remaining notes are on the crystal's structure and ground state.", "The gap in r²SCAN is typically 20 to 30% too narrow, by our tests."], "structure": {"cell": {"a": 7.966, "b": 6.203, "c": 9.286}, "sites": [["Ac", "4a", 0.1115, 0.0692, 0], ["B", "4a", 0.149, 0.5878, 0.1726], ["S", "4a", 0.0103, 0.5812, 0.0186], ["S", "4a", 0.1718, 0.8249, 0.2876], ["S", "4a", 0.2064, 0.864, 0.7056]], "relaxed_in": "r²SCAN", "starting_structure": "a guess, made by putting other elements into another crystal's structure, and relaxing or resizing it with learned potentials"}, "values": {"r²SCAN_gap_without_the_coupling_eV": 3.14, "r²SCAN_gap_with_the_coupling_eV": 3.12, "valence_top_at": "near k = (0, 0.48, 0.48)", "conduction_bottom_at": "near k = (0.31, 0.2, 0)", "valence_spin_splitting_meV": 3, "valence_spin_splitting_coefficient_α_eV_Å": 0.09, "conduction_spin_splitting_meV": 30}, "ground_state": {"method": "r²SCAN", "program": "dft", "energy_above_hull_meV_per_atom": 0, "magnetic_order": "none"}, "notes_on_the_results": {"notes": ["Without the coupling, neither edge is a threefold level that lies clear of the other bands, so no split-off energy is given.", "Spins at the valence edge: the band's two branches lie 2.5 meV apart. The edge lies 0.025 Å⁻¹ from the zone-boundary point k = (0, 0.5, 0.5), where time reversal makes them meet, and under 1 meV higher than the band there. Near that point they part by 2αk, with a linear coefficient α of 0.09 eV Å along [0 0 1] and next to nothing across it. The two branches carry next to no spin.", "Spins at the conduction edge: the band's two branches lie 30 meV apart. The edge is a valley away from the k-points at which time reversal makes them meet, so it has no linear coefficient. Of such points the band comes nearest to the edge at the zone-boundary point k = (0, 0.5, 0.5), 24 meV higher, near which its branches part by 2αk, with α of 0.07 eV Å along [0 0 1] and next to nothing across it."]}, "run_times": {"this_property": ["r²SCAN+SOC single point with band energies (20 atoms, 24 k-points, with a search for the band edges over many further k-points): 20 min on 16 vCPUs (Intel Xeon)."]}}